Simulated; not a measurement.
{"property": "capture of carriers at a defect's level", "host": "Hf₀.₅Zr₀.₅O₂ in hafnia's polar orthorhombic form, with Hf and Zr in alternate (001) planes", "formula": "HfZrO4", "space_group": "Pc", "defect": "Mg on a site of Hf next to N on a site of O", "symbol": "Mg_Hf–N_O", "level": "(+3/+2)", "lies_on": "site 2 of O's 4 kinds (2 Hf and 1 Zr at a mean 2.11 Å in the crystal)", "series": ["Capture at the levels of Mg_Hf–N_O in Hf₀.₅Zr₀.₅O₂ in hafnia's polar orthorhombic form, with Hf and Zr in alternate (001) planes", "Capture at the (+3/+2) level of Mg_Hf in Hf₀.₅Zr₀.₅O₂ in hafnia's polar orthorhombic form, with Hf and Zr in alternate (001) planes, alone and with a neighbouring defect", "Capture at the (+3/+2) level of N_O in Hf₀.₅Zr₀.₅O₂ in hafnia's polar orthorhombic form, with Hf and Zr in alternate (001) planes, alone and with a neighbouring defect"], "method": "Every value is calculated by DFT, and not measured, in our plane-wave PAW DFT code. Each is under its method's name: the screened hybrid HSE06; DD-r²SCAN, which is r²SCAN with a share of 1/ε∞ = 0.205 of unscreened exact exchange; the middle-range hybrid HISS; or plain r²SCAN, whose gap is too narrow. The cell has 144 sites, on r²SCAN's lattice, with one mean-value k-point and smooth cutoffs centred on 510 eV (HSE06 and HISS) and 540 eV (DD-r²SCAN and r²SCAN). Each charge's start came from a search of many sites, shapes and spins in r²SCAN and HSE06, on an earlier build. HSE06 relaxed those starts. To find two states that a downhill path joins, one charge's structure is then given the other charge and relaxed. Each method relaxed both states at those spins, and followed each along the line through the minima, with closed shells kept unpolarised. Lower electronic states were searched for at both minima's structures, and not at the other points. The points take a looser SCF tolerance than the default, which moved a test's energy by under 0.2 meV. Where the carrier leaves its orbital on the defect, the difference of the two curves is extended as a straight line. Levels have Kumagai and Oba's correction (Phys. Rev. B 89, 195205), and count from that method's own band edges. The ions beyond the cell are added, as a second vibration that a point charge displaces, to the relaxation energies, Huang–Rhys factors, light, barriers and cross-sections. Cross-sections follow Alkauskas, Yan and Van de Walle (Phys. Rev. B 90, 075202), on each method's anharmonic curves. All take HSE06's electron–phonon coupling with the bands within 26 meV of the edge, uncorrected for the cell's charge, and a point charge's Sommerfeld factor at HSE06's harmonic mean mass. That analysis is by our own code. There is no spin–orbit coupling, dispersion term, vibrational entropy or narrowing of the gap by vibrations.", "lab_check": {"result": "This kind missed most of the marks that were set before it was compared with measurements. Only its levels passed. The figures are HSE06's, mostly for Si, Ge and GaN, and no gate oxide or silicon nitride was checked.", "levels": "Passed in HSE06 and DD-r²SCAN, and missed in the other two. 55 of 57 were found, and missed by 0.13 eV on average (10% of the gap), and by up to 0.67. DD-r²SCAN's missed by 0.13, HISS's by 0.18 and r²SCAN's by 0.28. Differences within a host missed by 0.14 eV, which is 90% of their mean size, though those over 0.2 eV had the right sign in 93% of pairs. The only three in oxides (Ga₂O₃ and ZnO) were all about 0.4 eV too shallow (34 to 71% of their depth). HSE06's gaps of GaN and AlN are 8% too narrow, and the other hybrids' 5 to 16% too wide. Oxides' gaps may be further off.", "relaxation_energies": "Missed. 20 were too large by 0.17 eV on average (53% of the measured mean), as an offset and not a factor, and the other hybrids' were larger still. In GaN about 0.07 eV of that comes from how the measured ones are defined. Changes within a host were good to 28%, and those over 0.1 eV had the right sign in 96% of pairs. Ten phonon energies were 37% too low, largely as they leave out the ions beyond the cell.", "light": "Missed. All 16 energies were too low, by 0.45 eV on average (17%; DD-r²SCAN's missed by 12% and HISS's by 11%) and by up to 1.3 in ZnO, though changes over 0.2 eV within a host all had the right sign. Ten widths in GaN were within 11% on average, but their order was unreliable.", "cross_sections": "Missed badly. 30 of 44 got a value. The 16 that release under three times their relaxation energy were off by a median factor of 10, and by up to 10⁵. The other 14 were off by a median factor of about 6,000, and by up to 10¹⁰ or more, nearly all too low, as were all 7 at attractive centres.", "barriers": "Missed. The cross-sections' own had a value for only 11, which missed by 0.02 eV on average, or as much as their size. Of the 16 classical barriers on the curves, 8 were under 0.1 eV, and the rest were 0.12 to 2.3 eV. So a high barrier or a small cross-section here doesn't show that the real capture is slow."}, "known_error": "A random sample, of 69 levels of 25 defects, was repeated in HSE06 in a cell about twice as large, at one k-point. In gaps over 2 eV the levels moved by 0.3% of the gap on average, the relaxation energies by 1.5% of their mean and the barriers by 5% of theirs. In narrower gaps those were 1.3%, 7% and 27%, the last mostly in a few cases. Cross-sections typically moved under twofold, but at worst by over 10⁵ (in Ge). By the later, fuller set of those repeats, about one in nine distances between the minima, and one in seven Huang–Rhys factors, moved by 10% or more. Searching 26 crossings in all coordinates changed their barriers by about 20% of their mean, and lowered 5 by over 0.1 eV. In a small cell, VASP's HSE06 repeated 172 sums of the two relaxation energies to 0.3% of their mean in the wider gaps, and to 0.5% in the narrower. In one more it ended in another electronic state, and was 55% higher. A barrier that rests on an extended curve is rough. Searching 61 defects again, with three times the random moves, found a lower state at 7 of their 183 stable charges (4%).", "definitions": "Q is the mass-weighted distance along the straight line from the higher charge's minimum (x = 0) to the lower's (x = 1). A charge's relaxation energy is its energy at the other's structure above its own minimum. Its phonon energy is from the cell's curvature along Q about that minimum, and its Huang–Rhys factor counts the phonons in its relaxation. A barrier on the curves is the least classical energy at which the two states meet, with the carrier at its band's edge. Tunnelling or a crossing off the line can make a real activation energy far lower, and a repulsive centre's field adds to it. Marcus's is (released − λ)²/4λ, for the mean relaxation energy λ, where the two are within twofold. A capture is inverted if it releases more than the final charge's relaxation energy. Light's energies are vertical ones, between the level and that band's edge. They're given where they lie in the gap and both charges keep the carrier on the defect, and don't show that it glows. A width is at half height, for a Gaussian. It takes one vibration along the line for all those in the cell, and so is narrower than they would give wherever soft and stiff ones both take part. A cross-section is for direct capture by many phonons alone, into one final structure, and is the coefficient over √(3kT/m), with the density-of-states mass. It leaves out capture through excited or hydrogen-like states, other vibrations, Auger capture and light, so a real one can be far larger. The carrier is taken to be in its band, though many oxides trap holes by themselves. A host's atom between the sites, with an empty site beside it, has sometimes just swung aside by about 1 Å, with its bonds whole. A small v is a vacancy.", "notes_with_values_in_HSE06_unless_they_name_another_method": ["In this host HSE06 traps a hole with no defect, about 0.35 eV from its band's edge. So a defect binds one only by as much as its level is deeper than that.", "Some of these results are doubtful; see the notes after them."], "band_gap_eV": {"HSE06": 5.62, "DD-r²SCAN": 6.33, "HISS": 6.49, "r²SCAN": 4.47}, "level_above_valence_band_eV": {"HSE06": 1.33, "DD-r²SCAN": 1.52, "HISS": 1.7, "r²SCAN": 0.55}, "distance_between_the_minima_u½Å": {"HSE06": 2.43, "DD-r²SCAN": 2.4, "HISS": 2.4, "r²SCAN": 2.3}, "longest_move_of_an_atom_Å": {"HSE06": 0.19, "DD-r²SCAN": 0.19, "HISS": 0.18, "r²SCAN": 0.19}, "part_of_each_relaxation_energy_from_ions_beyond_the_cell_eV": 0.29, "states": [{"charge": 3, "net_spin_μB": 0, "structure_in_HSE06": "One N lies between the sites, with 2 O at 1.24 Å, 1 Hf at 2.39 Å and 1 Mg at 2.46 Å. One Mg lies 0.74 Å from a 7-fold site of Hf, with 6 O at 1.90 to 2.28 Å and 1 N at 2.46 Å. A 3-fold site of O is empty, 1.42 Å from the N and 2.68 Å from the Mg. Those two atoms are 2.46 Å apart. Of the host's other atoms, these have drawn apart: Hf–O from 2.14 to 3.09 Å.", "relaxation_energy_eV": {"HSE06": 1.42, "DD-r²SCAN": 1.46, "HISS": 1.58, "r²SCAN": 1.11}, "phonon_energy_meV": {"HSE06": 39, "DD-r²SCAN": 40, "HISS": 42, "r²SCAN": 37}, "Huang_Rhys_factor": {"HSE06": 33.0, "DD-r²SCAN": 32.0, "HISS": 34.0, "r²SCAN": 26.0}}, {"charge": 2, "net_spin_μB": 1, "structure_in_HSE06": "One N lies between the sites, with 2 O at 1.33 to 1.35 Å, 1 Mg at 2.30 Å and 1 Hf at 2.31 Å. One Mg lies 0.56 Å from a 7-fold site of Hf, with 6 O at 1.93 to 2.33 Å and 1 N at 2.30 Å. A 3-fold site of O is empty, 1.35 Å from the N and 2.56 Å from the Mg. Those two atoms are 2.30 Å apart. Of the host's other atoms, these have drawn apart: Hf–O from 2.14 to 2.88 Å.", "relaxation_energy_eV": {"HSE06": 1.51, "DD-r²SCAN": 1.56, "HISS": 1.63, "r²SCAN": 1.35}, "phonon_energy_meV": {"HSE06": 44, "DD-r²SCAN": 45, "HISS": 47, "r²SCAN": 44}, "Huang_Rhys_factor": {"HSE06": 31.0, "DD-r²SCAN": 31.0, "HISS": 32.0, "r²SCAN": 28.0}}], "electron_capture": {"reaction": "Mg_Hf–N_O(+3) + e⁻ → Mg_Hf–N_O(+2)", "centre": "attractive", "energy_released_eV": {"HSE06": 4.29, "DD-r²SCAN": 4.81, "HISS": 4.8, "r²SCAN": 3.91}, "barrier_rests_on_an_extended_curve_in": "DD-r²SCAN and r²SCAN", "Marcus's_barrier_eV": {"HSE06": 1.36, "DD-r²SCAN": 1.82, "HISS": 1.58, "r²SCAN": 1.47}, "emitted_light_eV": {"HSE06": 2.78, "DD-r²SCAN": 3.26, "HISS": 3.16, "r²SCAN": 2.57}, "its_width_at_0_K_eV": {"HSE06": 0.62, "DD-r²SCAN": 0.64, "HISS": 0.66, "r²SCAN": 0.59}, "absorbed_light_that_frees_the_carrier_eV": {"DD-r²SCAN": 6.27, "HISS": 6.38}, "doubts_on_the_cross_section": "An attractive centre often captures much faster through its hydrogen-like states.", "direct_multiphonon_cross_section_at_300_K_cm²": {"HSE06": "under 1e-24", "DD-r²SCAN": "under 1e-24", "HISS": "under 1e-24", "r²SCAN": "under 1e-24"}, "in_HSE06": {"coupling_eV_per_u½Å": 0.022, "coupling_taken_at": "Mg_Hf–N_O(+2)", "Sommerfeld_factor_at_300_K": 28.0}}, "hole_capture": {"reaction": "Mg_Hf–N_O(+2) + h⁺ → Mg_Hf–N_O(+3)", "centre": "repulsive", "energy_released_eV": {"HSE06": 1.33, "DD-r²SCAN": 1.52, "HISS": 1.7, "r²SCAN": 0.55}, "barrier_on_the_curves_eV": {"HSE06": 0.0, "DD-r²SCAN": 0.0, "HISS": 0.0, "r²SCAN": 0.09}, "Marcus's_barrier_eV": {"HSE06": 0.0, "DD-r²SCAN": 0.0, "HISS": 0.0, "r²SCAN": 0.09}, "emitted_light_eV": {"DD-r²SCAN": 0.06, "HISS": 0.12}, "absorbed_light_that_frees_the_carrier_eV": {"HSE06": 2.84, "DD-r²SCAN": 3.07, "HISS": 3.33, "r²SCAN": 1.9}, "no_cross_section": "No usable electron–phonon coupling was obtained."}, "agreement_between_methods": {"the_level_lies": {"in the gap's lower half": "HSE06, DD-r²SCAN, HISS and r²SCAN"}, "the_lower_barrier_on_the_curves_is": {"the hole's": "HSE06, DD-r²SCAN, HISS and r²SCAN"}, "the_electron's_capture_is": {"inverted": "HSE06, DD-r²SCAN, HISS and r²SCAN"}, "the_hole's_capture_is": {"not inverted": "HSE06 and r²SCAN", "inverted": "DD-r²SCAN and HISS"}, "range_of_λ_among_the_hybrids_as_percent_of_its_mean": 9}, "atoms_in_HSE06": {"orbital_that_takes_the_carrier": "By Löwdin's projections at x = 0.5 and one k-point, which can make like atoms differ, it has 46% on N1 (mostly p), 21% on O1 (mostly p) and 17% on O2 (mostly p), and 1% on the half of the atoms that is furthest from the defect.", "bonds_and_near_distances_that_change_most_Å_from_+3_to_+2": ["O2–Zr2 2.505 → 2.248", "Hf2–O1 3.093 → 2.884", "N1–Mg1 2.460 → 2.296", "O2–N1 1.244 → 1.347", "Mg1–O1 2.174 → 2.084", "N1–O1 1.240 → 1.326"], "columns": "atom | place at x = 0, in Å from the defect's middle | move to x = 1, in Å | moments at x = 0 and 1, in μB | Bader charges likewise", "nearest_atoms": ["N1 | 0.01 0.93 0.37 | 0.07 -0.03 -0.01 | 0.00 0.52 | 0.47 0.09", "Mg1 | -0.96 -1.33 0.16 | 0.01 0.18 0.00 | 0.00 0.02 | 1.75 1.76", "O1 | -0.90 0.76 -0.46 | -0.12 0.10 0.07 | 0.00 0.21 | -0.69 -0.84", "O2 | -0.23 0.39 1.47 | 0.01 0.12 0.15 | 0.00 0.14 | -0.71 -0.87", "O3 | -2.24 -1.70 1.52 | 0.00 0.02 -0.02 | 0.00 0.00 | -1.43 -1.43", "O4 | 0.38 -1.88 -1.15 | -0.02 -0.01 0.00 | 0.00 0.00 | -1.46 -1.45", "O5 | -2.45 -1.70 -1.12 | 0.01 0.00 0.00 | 0.00 0.00 | -1.42 -1.41", "O6 | 0.47 -1.99 1.49 | -0.01 0.00 -0.02 | 0.00 0.00 | -1.42 -1.42", "Hf1 | 1.96 2.29 0.26 | -0.02 -0.03 0.00 | 0.00 0.02 | 2.73 2.74", "Zr1 | 1.59 -0.74 -2.53 | -0.02 0.00 0.01 | 0.00 0.00 | 2.72 2.72", "O7 | 3.35 1.02 -0.59 | 0.03 0.00 0.01 | 0.00 0.00 | -1.39 -1.39", "O8 | 0.43 3.10 1.51 | 0.04 0.06 0.00 | 0.00 0.01 | -1.38 -1.38", "O9 | 0.33 3.01 -1.08 | 0.00 0.03 0.00 | 0.00 0.00 | -1.40 -1.39", "O10 | -1.62 -3.91 -0.49 | -0.03 -0.04 -0.03 | 0.00 0.00 | -1.39 -1.38", "Zr2 | -1.22 2.26 2.83 | 0.05 -0.06 -0.05 | 0.00 0.02 | 2.72 2.75", "Hf2 | -3.57 2.12 0.29 | 0.05 -0.01 -0.01 | 0.00 0.01 | 2.76 2.76"]}, "curves_in_HSE06": {"columns": "x | Q in u½Å | the cell's energy in eV above its own minimum, of Mg_Hf–N_O(+3) | of Mg_Hf–N_O(+2). Brackets mark a point that the curve leaves out, as one charge's electrons are changing their state there or before it, and a dash one that wasn't obtained.", "points": ["-1.69 | -4.12 | 2.587 | (6.267)", "-1.21 | -2.93 | 1.378 | 4.684", "-0.76 | -1.86 | 0.581 | 3.299", "-0.35 | -0.86 | 0.131 | 2.112", "0.00 | 0.00 | 0.000 | 1.228", "0.25 | 0.61 | 0.069 | 0.718", "0.50 | 1.22 | 0.282 | 0.330", "0.75 | 1.83 | 0.640 | 0.085", "1.00 | 2.43 | 1.138 | 0.000", "1.32 | 3.22 | 1.951 | 0.150", "1.64 | 4.00 | (2.854) | 0.609", "2.30 | 5.61 | – | 2.601"]}, "host_crystal": {"primitive_cell_Å": ["0.0000 5.0511 0.0000", "-0.0077 0.0000 5.0781", "5.2654 0.0000 -0.0080"], "supercell_matrix": [[-2, 1, -1], [1, -2, -1], [-1, -2, 1]], "nearest_image_Å": 12.5, "means_over_directions_in_r²SCAN": {"optical_permittivity": 4.88, "static_permittivity": 23.6, "mean_longitudinal_optical_phonon_meV": 83}, "masses_of_one_band_and_valley_in_HSE06": {"electron": {"density_of_states": 1.8, "harmonic_mean": 1.8}, "hole": {"density_of_states": 2.5, "harmonic_mean": 1.7}}}, "notes_on_the_results": {"notes_with_values_in_HSE06_unless_they_name_another_method": ["In Mg_Hf–N_O(+3), N has left its site.", "In Mg_Hf–N_O(+2), N has left its site."]}, "run_times": ["HSE06 relaxation and search for lower electronic states in our DFT code, 3 runs (144 atoms): 29 to 45 s each on one H100.", "HSE06 in our DFT code: both charges' relaxations, the points of both curves, and the searches for lower electronic states (144 atoms): 210 s on one H100.", "HSE06 relaxation of the perfect supercell, and band edges in the primitive cell, in our DFT code (144 atoms): 24 s on one H200.", "HSE06 electron–phonon couplings with the band edges in our DFT code (144 atoms): 145 s on one H100.", "DD-r²SCAN in our DFT code: both charges' relaxations, the points of both curves, and the searches for lower electronic states (144 atoms): 282 s on one H100.", "DD-r²SCAN relaxation of the perfect supercell, and band edges in the primitive cell, in our DFT code (144 atoms): 24 s on one H200.", "HISS in our DFT code: both charges' relaxations, the points of both curves, and the searches for lower electronic states (144 atoms): 312 s on one H100.", "HISS relaxation of the perfect supercell, and band edges in the primitive cell, in our DFT code (144 atoms): 34 s on one H200.", "r²SCAN in our DFT code: both charges' relaxations, the points of both curves, and the searches for lower electronic states (144 atoms): 1,386 s on 32 vCPUs (AMD EPYC 9755).", "r²SCAN relaxation of the perfect supercell, and band edges in the primitive cell, in our DFT code (144 atoms): 17 s on 32 vCPUs (AMD EPYC)."]}